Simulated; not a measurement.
{"formula": "MgAu2F8", "space_group": "P2_1/c", "property": "elastic stiffness", "method": {"name": "r²SCAN, from the stresses under strains of about 1% with the atoms relaxed, at 0 K", "program": "dft", "known_error": "In our tests of r²SCAN on semiconductors and insulators without moments, the bulk modulus was typically 6% from the measured one (167 crystals), and the shear modulus 4%, mostly too high (57)."}, "notes": ["The constants are the independent ones, in Voigt's notation, with x along a and y in the plane of a and b.", "The first three moduli are a polycrystal's, as Hill's means of Reuss's and Voigt's bounds, and they give the sound speeds and the Debye temperature. The hydrostatic bulk modulus is a single crystal's, in the limit of zero pressure. The minimum conductivity is Cahill's estimate of what vibrations alone would carry in the same solid fully disordered, at high temperature, and isn't the crystal's.", "An elastically stable crystal can still have unstable vibrations.", "The values leave out spin–orbit coupling.", "The remaining notes are on the crystal's structure and ground state.", "In our tests on compounds of Rh, Ir, Pd, Pt or Au with oxygen or a halogen, the gap in r²SCAN was typically 30 to 50% narrower than HSE06's, which may itself be too wide.", "With spin–orbit coupling a gap in r²SCAN is usually too narrow, so it needn't be nearer the real one than the gap without."], "caution": "The crystal's structure or ground state is in some doubt; see the notes after the results.", "values": {"bulk_modulus_GPa": 23.8, "shear_modulus_GPa": 16.6, "young_modulus_GPa": 40.4, "poisson_ratio": 0.22, "elastically_stable": true, "elastic_constants_GPa": {"C11": 67.4, "C12": 12.4, "C13": 20.1, "C22": 30.3, "C23": 11.4, "C33": 43.4, "C44": 18.8, "C55": 34.8, "C66": 8.3, "C15": -0.8, "C25": -1.9, "C35": 8.1, "C46": 1.7}, "density_g_per_cm3": 6.17, "hydrostatic_bulk_modulus_GPa": 22.1, "bulk_modulus_bounds_GPa": [22.1, 25.4], "shear_modulus_bounds_GPa": [14.3, 18.9], "universal_anisotropy_index": 1.7, "bulk_over_shear_modulus": 1.43, "young_moduli_along_x_y_z_GPa": [55.9, 26.1, 33.0], "linear_compressibilities_along_x_y_z_per_TPa": [6.02, 25.2, 14.0], "longitudinal_sound_speed_km_per_s": 2.73, "transverse_sound_speed_km_per_s": 1.64, "mean_sound_speed_km_per_s": 1.81, "debye_temperature_K": 224, "minimum_lattice_thermal_conductivity_W_per_m_K": 0.58}, "structure": {"cell": {"a": 5.494, "b": 5.543, "c": 10.694, "beta": 109.55}, "sites": [["Mg", "2a", 0, 0, 0], ["Au", "4e", 0.3715, 0.206, 0.3363], ["F", "4e", 0.0739, 0.0986, 0.19], ["F", "4e", 0.1671, 0.2109, 0.4553], ["F", "4e", 0.3251, 0.6866, 0.521], ["F", "4e", 0.4287, 0.6974, 0.2788]], "relaxed_in": "r²SCAN", "starting_structure": "a measured one from the Crystallography Open Database"}, "ground_state": {"method": "r²SCAN", "program": "dft", "energy_above_hull_meV_per_atom": 0, "magnetic_order": "none"}, "notes_on_the_results": {"notes": ["The remaining notes are on the crystal's structure and ground state.", "Learned potentials relaxed some other structures of this formula and put them higher, and DFT didn't calculate them, so one may still be lower."]}, "run_times": {"this_property": ["r²SCAN relaxation in a fixed cell for the elastic constants, 9 runs (22 atoms, 72 k-points): from 12 s (2 steps) to 28 s (5 steps) on 16 vCPUs (AMD EPYC), summing to 3.1 min."]}}